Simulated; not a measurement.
{"formula": "Cu2ZnSiTe2S2", "space_group": "Fmm2", "property": "Pockels effect", "method": {"name": "r²SCAN perturbation theory for χ⁽²⁾, the Raman tensors, the Born charges and the vibrations at Γ, in a clamped cell at 0 K and at low optical frequency", "program": "The DFT code, with our own scripts for combining those by Veithen, Gonze and Ghosez's formula", "known_error": "The error of these figures isn't known, since our tests against measurement counted no such run."}, "notes": ["Copper's filled 3d levels lie too high in r²SCAN, which often makes the gap far too narrow, so the electrons' response may be several times too large.", "The values leave out spin–orbit coupling.", "The remaining notes are on the crystal's structure and ground state.", "r²SCAN puts Cu's and Ag's filled d levels too high, so such a compound's gap is typically 0.6 to 1.1 eV too narrow, and can close."], "caution": "Some of these results are doubtful; see the notes after them.", "values": {"largest_r_pm_per_V": null, "largest_n3r_pm_per_V": null, "largest_n3r_over_the_permittivity_along_the_field_pm_per_V": null}, "structure": {"cell": {"a": 7.853, "b": 8.047, "c": 11.154}, "sites": [["Cu", "8b", 0.25, 0.25, 0], ["Zn", "4a", 0, 0, 0.2111], ["Si", "4a", 0, 0, 0.7118], ["Te", "8c", 0, 0.2424, 0.852], ["S", "8d", 0.2293, 0, 0.5991]], "relaxed_in": "r²SCAN", "starting_structure": "a calculated one from the Open Quantum Materials Database"}, "ground_state": {"method": "r²SCAN", "program": "dft", "energy_above_hull_meV_per_atom": 81, "magnetic_order": "none"}, "notes_on_the_results": {"notes": ["This run failed a check, so its figures are only in these notes, as calculated, and aren't given as values. In r²SCAN the least direct gap is only 0.42 eV, under our limit of 0.7 eV, below which a response of third order depends strongly on the gap, and may not be converged.", "The electrons' response keeps r²SCAN's own gap, which is about 0.4 eV on its k-mesh, though a mesh can miss the band edges. The cell is clamped, as above its acoustic resonances, so the part that a piezoelectric strain adds is left out.", "r in pm/V, with its electrons' and its ions' parts in brackets, and x, y and z along a, b and c: r₄₂ = −4.85 (−4.23, −0.61), r₂₃ = −3.88 (−4.21, +0.32), r₃₃ = −3.30 (−3.53, +0.23), r₅₁ = −2.98 (−2.55, −0.43), r₁₃ = −1.85 (−2.82, +0.97), and symmetry gives the rest.", "The largest coefficient for any polarisation of the light and direction of the field is 6.04 pm/V, for light polarised at θ = 46° from z and φ = 90° from x, and a field at θ = 53° from z and φ = 90° from x. The clamped permittivity along that field is 11.2.", "Of that coefficient, taken as positive, the electrons give +5.71 pm/V and the ions +0.32. The ions' largest parts come from the vibrations at 263 cm⁻¹ (+0.57 pm/V, with its kinetic energy 77% on S and 20% on Cu), 247 cm⁻¹ (+0.29 pm/V, with 69% on S and 18% on Te) and 281 cm⁻¹ (−0.23 pm/V, with 82% on S and 11% on Si).", "The electrons' refractive index n at low frequency is 2.863 for light polarised along a, 3.020 along b and 3.009 along c. A field E changes the refractive index n by −n³rE/2.", "The product n³r reaches 165 pm/V, for about the same light and field as r.", "The ratio of n³r to the clamped permittivity along the field reaches 14.8 pm/V, for about the same light and field as r."]}, "run_times": {"this_property": ["r²SCAN DFPT Raman tensors and χ⁽²⁾ with their ground state (8 atoms, 4×4×4 k-mesh, 8×8×8 k-mesh for the density and further k-points of its own for the field's response): 15 min on 16 vCPUs (Intel Xeon).", "r²SCAN DFPT Γ-point phonons, permittivity and Born charges with their ground state (8 atoms, 245 k-points, further k-points of its own for the field's response): 1.8 min on 16 vCPUs (Intel Xeon).", "Together these used 4.3 vCPU-hours."]}}